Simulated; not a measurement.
{"material": "amorphous SiO₂/largely crystalline HfO₂ with an oxide layer of 50% Ge and 50% Ti", "family": "dipole layers between amorphous silica and largely crystalline hafnia", "design": {"dopant": "Ge", "codopant": "Ti", "share": 50}, "added_cations_1e14_per_cm2": {"Ge": 3.63, "Ti": 3.63}, "method": "Learned potentials made this structure. NEP89 quenched the two films, and PET-MAD relaxed them, and then, with every mass set to 25 u, melted the middle of the stack at 5000 K, held it at 3200 K for 4.5 ps, cooled it to 1400 K in 9 ps and then to 100 K, and relaxed it. r²SCAN at 500 eV (PAW, Γ point, dipole correction) then relaxed it for up to 12 steps, towards 0.12 eV/Å. Atoms tagged 0 stayed where the potentials put them, and those tagged 2 moved as one body. The undoped stacks' and crystalline oxides' values were calculated beforehand in the DFT code, with the same PAW files. A threshold shift is the vacuum step of a blank, which is the same stack with a layer of HfO₂, less this stack's.", "check_against_measurements": "This method missed its check: for six elements, differences between mean shifts were 0.32 V off, where 0.25 was allowed and predicting no change gives 0.44. That supports a large change's direction, and not its size. The other quantities are unchecked. No measured shift was compared for Ge. Measured with Ti alone, in other stacks: about +0.25 V for 1 nm of its oxide (Maeng et al., Applied Physics Letters 96, 082905, 2010).", "limits": "There is no silicon channel, gate metal or fixed charge, and the layer was put at the interface by hand. The potentials have no explicit long-range electrostatics. PET-MAD's energies favour large dipoles more than r²SCAN's do, so it probably exaggerates differences between layers. The slab's free faces can set its gap. The melt's height is fixed by an assumed volume for each oxide, which the added thickness mostly repeats.", "note": "This is one small glass. Its step scatters from glass to glass by 0.6 to 1.2 V, depending on the layer, so only the mean of many is a prediction. A state's shares are as the DFT code divides it among the atoms, and another division would give other shares.", "zero_of_the_shifts": "The blank only adds HfO₂ to HfO₂, which should shift nothing, yet its vacuum step lies 0.26 ± 0.05 V from that of the stack with no layer, for an unknown cause. So the zero of these shifts is unsure by about that much, and those from the blank were mostly more negative than the measured ones. This layer's mean shift is negative from the blank and positive from the stack with no layer, so the calculation doesn't show which way it moves a threshold.", "threshold_shift_of_all_cells_V": {"mean": -0.12, "standard_error": 0.07, "cells": 124, "mean_from_the_stack_with_no_layer": 0.134}, "r2SCAN": {"vacuum_step_hafnia_less_silica_eV": -1.238, "slab_gap_eV": 2.799, "highest_filled_state_shares": {"Si": 0.0, "O": 0.96, "Hf": 0.04, "Ge": 0.0, "Ti": 0.0}, "lowest_empty_state_shares": {"Si": 0.01, "O": 0.18, "Hf": 0.03, "Ge": 0.0, "Ti": 0.79}, "threshold_shift_V": -0.844, "largest_force_left_eV_per_angstrom": 0.108, "dopants": {"Ge": {"effective_coordination_number": 4.01, "oxygen_bond_angstrom": 1.757, "share_of_its_oxygens_on_Si": 0.33, "share_of_its_oxygens_on_Hf": 0.6}, "Ti": {"effective_coordination_number": 3.97, "oxygen_bond_angstrom": 1.848, "share_of_its_oxygens_on_Si": 0.44, "share_of_its_oxygens_on_Hf": 0.62}}, "Si_O_Si_bridges": 41, "oxygens_on_one_Si": 14, "O_O_bonds": 0}, "structure_from_the_learned_potentials": {"cell_angstrom": [10.5, 10.5, 29.0], "elements": "Si Si Si O O Si O Si O O O O O Si O Si O Si O O O Si O O Si O O O O O Si Si Si O Si Si O Si O O O O Si O Si O O O O O Si Si O O O Si Si O O O Si O O Si O O O O O O O O Hf O O O Hf O O O O O O O O O O O Hf Hf O O O O Hf O Hf Hf Hf Hf Hf O O O O Hf O Hf O Hf Hf O O O O Hf O O Hf O Hf Hf Hf O O Hf Hf O Hf Hf O O O O Hf O O O O O O O O O Ge O O O O O O Ge O Ti O O O O O O Ti Ti Ti O Ge O Ge O", "tags": "100000100111101010100010000011111100110000011010001111111110111101101000122212212212222111111221112121211212122211211122211221112212212111221221111111111111111111111111", "positions_angstrom": [[4.261, 7.714, 11.35], [4.351, 6.326, 8.803], [2.448, 8.462, 7.954], [2.838, 4.144, 6.114], [7.627, 9.33, 5.256], [5.653, 1.527, 7.703], [5.065, 0.798, 9.043], [7.677, 0.293, 5.95], [6.146, 0.677, 6.384], [2.836, 0.493, 10.683], [8.395, 1.882, 13.066], [4.038, 6.425, 10.379], [3.02, 7.566, 12.354], [7.079, 5.138, 6.056], [7.959, 10.239, 11.615], [1.261, 4.443, 6.364], [1.896, 4.305, 10.385], [0.442, 7.311, 6.304], [4.496, 9.07, 10.522], [1.574, 8.473, 6.57], [0.241, 3.421, 5.562], [9.214, 2.897, 5.879], [1.701, 9.715, 13.184], [8.537, 1.519, 5.22], [8.112, 7.9, 5.886], [5.745, 7.101, 8.644], [7.882, 7.853, 7.507], [10.353, 6.924, 7.755], [9.625, 4.146, 9.908], [0.109, 0.232, 11.382], [0.025, 7.66, 9.247], [9.265, 10.252, 10.613], [8.483, 5.004, 10.732], [0.388, 6.304, 10.044], [7.291, 6.694, 8.496], [4.309, 4.074, 6.792], [6.27, 0.402, 13.664], [7.234, 0.944, 12.464], [3.362, 9.729, 8.302], [4.557, 2.524, 7.105], [8.149, 4.062, 5.495], [8.451, 0.153, 7.368], [8.473, 1.536, 8.237], [9.496, 8.779, 9.896], [3.929, 10.338, 9.681], [7.405, 5.312, 7.648], [1.41, 8.495, 9.194], [3.285, 7.091, 7.868], [7.002, 2.208, 8.306], [9.685, 7.836, 5.452], [4.754, 0.362, 14.342], [10.168, 5.649, 13.372], [8.103, 6.388, 9.876], [4.699, 6.621, 14.475], [2.077, 2.556, 12.208], [5.385, 7.955, 13.847], [5.885, 3.469, 11.627], [9.015, 1.027, 9.648], [6.268, 1.901, 11.589], [4.376, 4.826, 8.227], [2.899, 3.785, 11.521], [5.595, 7.607, 12.273], [4.397, 3.543, 10.952], [0.594, 4.768, 9.525], [0.984, 4.418, 7.983], [0.631, 1.636, 14.111], [7.04, 4.259, 10.815], [9.368, 2.627, 7.477], [8.625, 0.773, 15.76], [7.318, 6.586, 5.322], [1.026, 5.926, 5.726], [5.529, 4.662, 5.867], [1.106, 10.074, 19.561], [3.87, 6.428, 21.958], [6.358, 1.182, 23.717], [3.871, 9.928, 21.96], [6.276, 2.979, 19.47], [6.4, 6.428, 21.76], [1.153, 6.424, 21.781], [5.255, 4.638, 20.19], [6.357, 4.679, 23.714], [3.558, 1.174, 23.778], [2.346, 0.856, 18.908], [8.798, 8.176, 23.78], [1.112, 4.675, 23.737], [6.358, 8.184, 23.71], [9.127, 2.921, 21.966], [6.926, 5.348, 15.798], [6.183, 9.858, 19.635], [4.02, 8.13, 18.208], [5.145, 8.096, 20.065], [0.023, 1.31, 20.172], [5.101, 6.22, 18.173], [6.4, 9.935, 21.756], [2.409, 6.425, 23.361], [8.165, 2.047, 19.711], [1.235, 6.464, 19.643], [8.174, 4.316, 17.036], [10.245, 1.173, 22.26], [3.632, 1.244, 17.463], [7.65, 9.926, 23.345], [2.417, 8.08, 19.564], [1.154, 9.926, 21.78], [3.762, 4.269, 15.425], [2.39, 5.102, 18.806], [2.409, 2.924, 23.36], [5.709, 8.425, 16.918], [10.242, 4.673, 22.263], [7.586, 8.049, 19.418], [7.65, 6.426, 23.347], [2.409, 9.925, 23.361], [9.127, 9.924, 21.964], [10.349, 8.085, 20.066], [2.427, 2.21, 16.245], [6.402, 2.924, 21.758], [8.704, 1.227, 17.69], [8.371, 8.637, 16.427], [9.105, 3.456, 15.483], [7.65, 2.922, 23.347], [3.558, 8.175, 23.777], [4.989, 4.678, 22.241], [3.809, 4.836, 17.507], [6.456, 6.28, 19.663], [1.154, 2.919, 21.778], [3.873, 2.926, 21.962], [9.191, 8.136, 18.234], [2.12, 2.96, 14.385], [1.25, 7.609, 14.921], [4.988, 8.179, 22.239], [4.99, 1.178, 22.24], [2.46, 9.251, 17.157], [1.113, 8.177, 23.738], [8.796, 4.672, 23.778], [10.297, 4.59, 20.132], [10.243, 8.176, 22.263], [8.652, 6.339, 17.326], [7.203, 10.393, 17.973], [4.424, 9.249, 14.106], [1.114, 1.177, 23.738], [8.8, 1.172, 23.779], [3.115, 6.752, 16.833], [9.128, 6.425, 21.968], [3.556, 4.677, 23.776], [4.562, 10.04, 18.481], [1.6, 7.998, 13.25], [0.376, 6.949, 12.627], [9.808, 2.985, 17.966], [5.496, 1.208, 20.128], [5.81, 4.129, 13.145], [7.12, 2.656, 17.493], [9.074, 5.205, 12.219], [1.737, 7.79, 16.537], [5.098, 0.48, 15.952], [6.732, 9.584, 16.206], [9.225, 6.304, 14.55], [3.635, 1.398, 13.854], [7.54, 4.705, 19.064], [4.52, 2.973, 18.094], [6.808, 8.218, 14.583], [3.134, 4.627, 12.938], [7.911, 6.862, 15.593], [9.385, 1.968, 14.569], [1.672, 0.666, 12.113], [0.674, 4.504, 13.927], [9.778, 2.924, 19.756], [10.022, 10.074, 18.229], [4.54, 4.968, 14.011], [0.546, 7.201, 17.722]]}, "structure_after_r2SCAN": {"cell_angstrom": [10.5, 10.5, 29.0], "elements": "Si Si Si O O Si O Si O O O O O Si O Si O Si O O O Si O O Si O O O O O Si Si Si O Si Si O Si O O O O Si O Si O O O O O Si Si O O O Si Si O O O Si O O Si O O O O O O O O Hf O O O Hf O O O O O O O O O O O Hf Hf O O O O Hf O Hf Hf Hf Hf Hf O O O O Hf O Hf O Hf Hf O O O O Hf O O Hf O Hf Hf Hf O O Hf Hf O Hf Hf O O O O Hf O O O O O O O O O Ge O O O O O O Ge O Ti O O O O O O Ti Ti Ti O Ge O Ge O", "tags": "100000100111101010100010000011111100110000011010001111111110111101101000122212212212222111111221112121211212122211211122211221112212212111221221111111111111111111111111", "positions_angstrom": [[4.342, 7.662, 11.351], [4.351, 6.326, 8.803], [2.448, 8.462, 7.954], [2.838, 4.144, 6.114], [7.627, 9.33, 5.256], [5.653, 1.527, 7.703], [5.083, 0.773, 9.038], [7.677, 0.293, 5.95], [6.146, 0.677, 6.384], [2.863, 0.443, 10.68], [8.473, 1.783, 13.028], [4.057, 6.387, 10.378], [3.158, 7.462, 12.412], [7.079, 5.138, 6.056], [7.976, 10.162, 11.554], [1.261, 4.443, 6.364], [1.901, 4.226, 10.416], [0.442, 7.311, 6.304], [4.525, 9.03, 10.522], [1.574, 8.473, 6.57], [0.241, 3.421, 5.562], [9.214, 2.897, 5.879], [1.776, 9.578, 13.113], [8.537, 1.519, 5.22], [8.112, 7.9, 5.886], [5.745, 7.101, 8.644], [7.882, 7.853, 7.507], [10.353, 6.924, 7.755], [9.638, 4.11, 9.877], [0.114, 0.16, 11.374], [0.052, 7.623, 9.247], [9.283, 10.209, 10.57], [8.507, 4.97, 10.708], [0.424, 6.264, 10.032], [7.291, 6.694, 8.496], [4.309, 4.074, 6.792], [6.35, 0.312, 13.6], [7.293, 0.876, 12.41], [3.362, 9.729, 8.302], [4.557, 2.524, 7.105], [8.149, 4.062, 5.495], [8.451, 0.153, 7.368], [8.473, 1.536, 8.237], [9.512, 8.741, 9.862], [3.958, 10.302, 9.682], [7.405, 5.312, 7.648], [1.433, 8.461, 9.209], [3.285, 7.091, 7.868], [7.002, 2.208, 8.306], [9.685, 7.836, 5.452], [4.884, 0.216, 14.339], [10.274, 5.49, 13.327], [8.115, 6.364, 9.871], [4.895, 6.475, 14.438], [2.203, 2.441, 12.22], [5.544, 7.827, 13.815], [5.937, 3.391, 11.58], [9.047, 1.011, 9.632], [6.34, 1.83, 11.522], [4.376, 4.826, 8.227], [2.946, 3.705, 11.52], [5.712, 7.54, 12.223], [4.441, 3.481, 10.924], [0.618, 4.722, 9.536], [0.984, 4.418, 7.983], [0.778, 1.45, 14.045], [7.066, 4.223, 10.784], [9.368, 2.627, 7.477], [8.81, 0.584, 15.696], [7.318, 6.586, 5.322], [1.026, 5.926, 5.726], [5.529, 4.662, 5.867], [1.324, 9.891, 19.544], [4.148, 6.237, 21.947], [6.635, 0.99, 23.706], [4.148, 9.736, 21.949], [6.516, 2.792, 19.444], [6.678, 6.237, 21.75], [1.43, 6.233, 21.77], [5.517, 4.445, 20.179], [6.634, 4.488, 23.704], [3.836, 0.983, 23.767], [2.581, 0.66, 18.909], [9.075, 7.985, 23.77], [1.39, 4.483, 23.727], [6.635, 7.993, 23.7], [9.404, 2.73, 21.955], [7.107, 5.172, 15.837], [6.428, 9.681, 19.61], [4.238, 7.961, 18.216], [5.395, 7.918, 20.052], [0.274, 1.118, 20.161], [5.3, 6.041, 18.191], [6.677, 9.744, 21.746], [2.687, 6.234, 23.35], [8.415, 1.864, 19.679], [1.458, 6.283, 19.633], [8.404, 4.151, 17.027], [10.522, 0.982, 22.25], [3.83, 1.074, 17.45], [7.928, 9.735, 23.334], [2.658, 7.881, 19.562], [1.432, 9.735, 21.769], [3.904, 4.115, 15.408], [2.587, 4.924, 18.766], [2.686, 2.732, 23.35], [5.951, 8.226, 16.93], [10.519, 4.482, 22.252], [7.822, 7.869, 19.376], [7.928, 6.234, 23.337], [2.687, 9.734, 23.35], [9.404, 9.733, 21.953], [10.578, 7.909, 20.037], [2.584, 2.014, 16.242], [6.679, 2.733, 21.747], [8.955, 1.058, 17.619], [8.571, 8.471, 16.387], [9.321, 3.242, 15.489], [7.927, 2.731, 23.336], [3.835, 7.984, 23.766], [5.266, 4.486, 22.231], [4.02, 4.669, 17.495], [6.686, 6.1, 19.65], [1.432, 2.728, 21.768], [4.15, 2.735, 21.951], [9.422, 7.975, 18.189], [2.266, 2.78, 14.396], [1.411, 7.485, 14.924], [5.265, 7.988, 22.228], [5.267, 0.986, 22.23], [2.69, 9.078, 17.154], [1.391, 7.985, 23.727], [9.074, 4.481, 23.768], [10.535, 4.397, 20.122], [10.52, 7.984, 22.252], [8.874, 6.179, 17.295], [7.451, 10.234, 17.946], [4.569, 9.105, 14.11], [1.391, 0.986, 23.727], [9.077, 0.981, 23.769], [3.347, 6.587, 16.803], [9.405, 6.234, 21.958], [3.834, 4.486, 23.765], [4.808, 9.868, 18.463], [1.703, 7.863, 13.248], [0.507, 6.792, 12.619], [10.061, 2.796, 17.956], [5.761, 1.024, 20.115], [5.887, 3.983, 13.12], [7.358, 2.484, 17.468], [9.133, 5.126, 12.19], [1.967, 7.624, 16.522], [5.275, 0.308, 15.939], [6.933, 9.414, 16.215], [9.362, 6.14, 14.533], [3.753, 1.254, 13.882], [7.776, 4.535, 19.036], [4.744, 2.796, 18.067], [6.974, 8.078, 14.549], [3.214, 4.537, 12.938], [8.062, 6.697, 15.582], [9.523, 1.794, 14.503], [1.684, 0.567, 12.103], [0.754, 4.321, 13.864], [10.021, 2.728, 19.745], [10.255, 9.91, 18.184], [4.635, 4.838, 13.985], [0.778, 7.035, 17.709]]}, "run_times": ["melt and quench of 2 cells with the learned potential PET-MAD, 64 runs (168 atoms): 2,103 to 5,665 s each on 4 vCPUs (AMD EPYC, Intel Xeon).", "r²SCAN relaxation, 126 runs (168 atoms): 106 to 608 s each on 16 vCPUs (AMD EPYC, Intel Xeon).", "HSE06 single point, 4 runs (168 atoms): 455 to 755 s each on 16 vCPUs (AMD EPYC)."]}